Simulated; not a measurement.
{"formula": "HgSe", "space_group": "F-43m", "property": "the band gap in LAK, TASK, mTASK or HLE17, semilocal stand-ins for a hybrid", "method": {"name": "a meta-GGA made for gaps, starting from the crystal as relaxed in r²SCAN+rVV10", "program": "VASP 6.6.1", "settings": {"functional": "mTASK"}, "run_in": "mTASK", "in_general": "Each meta-GGA is self-consistent on the ground state's structure and magnetic order, without spin–orbit coupling. In our tests against measured gaps, mean errors for s–p semiconductors and wide-gap insulators were: TASK +0.1 and −0.5 eV, mTASK +0.4 and +0.5, LAK −0.2 and −2.4, HLE17 −0.3 and −1.7, and r²SCAN −0.6 and −2.5. All were low for oxides with empty d shells, and TASK averaged −0.7 in oxides and fluorides. VASP gives the levels, and our own scripts find the band edges. Any check in GPAW calls Libxc through a wrapper of our own for LAK and HLE17, and makes some of its PAW files afresh."}, "values": {"band_gap_in_mTASK_in_eV": 0, "excess_of_the_least_direct_gap_over_the_band_gap_in_mTASK_in_eV": null}, "structure": {"cell": {"a": 6.144}, "sites": [["Hg", "4a", 0, 0, 0], ["Se", "4c", 0.25, 0.25, 0.25]], "relaxed_in": "r²SCAN+rVV10", "starting_structure": "a measured one from the Crystallography Open Database"}, "notes_on_the_results": {"notes": ["Band gap in mTASK, by VASP, on the structure that r²SCAN+rVV10 gave: none, or under 0.05 eV, as the valence and conduction bands touch or nearly do. Both edges are at Γ. The bands cross or nearly do, for instance at Γ.", "Band gap in r²SCAN+rVV10 itself, by our DFT code in the ground state: none, or under 0.05 eV, as the valence and conduction bands touch or nearly do. Both edges are at Γ. The bands cross or nearly do, for instance at Γ."]}, "run_times": {"this_calculation": ["VASP, mTASK ground state and band-edge search (2 atoms, 7×7×7 k-mesh): 87 s on 16 vCPUs (AMD EPYC)."]}}